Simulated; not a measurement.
{"formula": "ScPtZn2", "space_group": "Pmmn", "property": "orbital make-up of the electronic states", "method": {"name": "r²SCAN, with Löwdin's projections of the states", "program": "our DFT code", "known_error": "In our tests on 61 crystals, our DFT code and VASP agreed within 0.05 eV on a centre and 1 point on a share nine times in ten, but another choice of orbitals often changes a share by 10 to 60% of itself, and typically moves a centre by 0.1 eV, or by 0.3 for an early metal's d and 0.7 for a metal's p."}, "notes": ["Our DFT code projects the states on free atoms' orbitals, made orthogonal by Löwdin's method, and our own script averages over energy, so counts and shares are approximate.", "A shell's centre is the mean energy of the middle 80% of its filled states, over all its element's atoms, and its marks are the means around their 10% and 90% points. Its count includes its share of the bonds, so a formally empty shell has one too.", "In our tests against measurement (in arXiv:1505.05245 and arXiv:2007.11150), r²SCAN put the d states of Zn and Cd 1.6 to 3.2 eV too high.", "Energies are from the Fermi level, and states are counted down to −12 eV, or −17 for Sc 3d and Zn 3d. A shell may have gaps between its marks, so its centre is a mean and needn't be a level. Weight in a distant band can pull a mark far out, and the centre too.", "Densities of states are of both spins, and are converged to about 5%, except beside narrow peaks and in dips. Those at the Fermi level are averaged over about 0.1 eV, so beside a steep edge they take in its tail.", "The rest of the states lies in shells that aren't named, such as most elements' outer s, or in no orbital, as between the atoms. Most metals' empty p shells aren't projected on, so their neighbours' counts and shares take in part of that weight.", "The d shell of Sc is wide enough to take in part of the neighbours' states, so its weight in the filled states and at the Fermi level can be too high.", "These states are calculated without spin–orbit coupling, which would split Pt 5d."], "values": {"filled_shells": {"Sc 3d": {"electrons_per_atom": 2.2, "centre_eV": -2.37, "lower_mark_eV": -6.1, "upper_mark_eV": -0.3}, "Pt 5d": {"electrons_per_atom": 9.1, "centre_eV": -3.63, "lower_mark_eV": -5.3, "upper_mark_eV": -2.3}, "Zn 3d": {"electrons_per_atom": 9.9, "centre_eV": -7.56, "lower_mark_eV": -7.9, "upper_mark_eV": -7.1}}, "states_at_the_fermi_level_per_eV_per_atom": 0.39, "mean_states_per_eV_per_atom_in_ranges_from_the_fermi_level": {"−1.5 to 0 eV": 0.45, "−0.3 to 0 eV": 0.44, "0 to 0.3 eV": 0.3, "0 to 1.5 eV": 0.29}, "shares_at_the_fermi_level_percent": {"Sc 3d": 51, "Pt 5d": 10, "Zn 3d": 1, "the rest": 37}, "states_at_the_fermi_level_per_eV_per_atom_of_its_element": {"Sc 3d": 0.8, "Pt 5d": 0.16, "Zn 3d": 0.009}}, "structure": {"origin_choice": 2, "cell": {"a": 4.539, "b": 5.809, "c": 4.726}, "sites": [["Sc", "2a", 0.25, 0.25, 0.1461], ["Pt", "2b", 0.25, 0.75, 0.1869], ["Zn", "4e", 0.25, 0.5093, 0.6631]], "relaxed_in": "r²SCAN", "starting_structure": "a calculated one from the Open Quantum Materials Database"}, "ground_state": {"method": "r²SCAN", "program": "our DFT code", "energy_above_hull_meV_per_atom": 24, "magnetic_order": "none"}, "notes_on_the_results": {"notes": ["Within 1.5 eV of the Fermi level the density of states, per eV and atom and averaged over about 0.1 eV, is highest (0.97) at the upper end of that range. Within 1.5 eV of the Fermi level it is lowest (0.14) at +1.00 eV."]}, "run_times": {"this_property": ["Our DFT code, r²SCAN single point with density of states (8 atoms, 384 k-points, 2,520-point k-mesh for the density of states): 22 s on 16 vCPUs (AMD EPYC)."]}}